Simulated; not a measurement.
{"material": "amorphous Mo₆₁Cu₂₃Al₁₆", "nominal_atomic_percent": {"Al": 16.0, "Cu": 23.0, "Mo": 61.0}, "how_its_cells_were_made": "The learned potential PET-MAD-S 1.6 cooled 6 melts of about 100 atoms (starting temperature 2100 to 2400 K) at 25 to 75 K/ps, with its pressure corrected to DFT's, to 45% of their starting temperature, and then to 300 K in a few ps. VASP, in r²SCAN at one k-point, without spin, then relaxed each glass's atoms and volume at 0 K. So fast a quench leaves more disorder than a real glass has, and the composition may really crystallise or unmix.", "cell": "Number 2 of 6. One cell's values scatter about the glass's.", "atoms_in_the_cell": {"Al": 16, "Cu": 24, "Mo": 62}, "structure": {"method": "A learned potential's quench, relaxed in r²SCAN by VASP.", "cubic_cell_side_angstrom": 11.474, "positions_angstrom": {"Al": [[6.03, 1.34, 2.06], [2.47, 3.54, 3.53], [11.15, 1.61, 7.44], [1.0, 9.17, 6.56], [3.44, 8.54, 7.29], [7.02, 7.19, 5.69], [1.01, 2.39, 11.39], [3.52, 8.37, 3.07], [1.59, 1.04, 3.85], [6.39, 5.65, 8.89], [8.09, 9.5, 4.32], [9.55, 11.11, 0.19], [11.41, 7.62, 4.23], [8.43, 7.62, 9.29], [5.0, 3.82, 2.21], [9.0, 3.65, 9.0]], "Cu": [[0.92, 9.99, 4.0], [1.26, 8.62, 2.12], [6.02, 8.75, 0.95], [10.75, 10.51, 7.69], [5.18, 2.37, 0.14], [11.39, 3.07, 9.35], [6.15, 7.91, 3.22], [10.3, 3.83, 6.98], [9.39, 7.5, 5.79], [2.03, 1.88, 8.81], [10.92, 5.34, 8.78], [1.54, 11.28, 7.75], [7.24, 3.52, 0.38], [8.75, 5.84, 7.68], [4.78, 8.24, 5.22], [0.28, 0.2, 5.66], [2.35, 7.78, 5.11], [10.36, 9.62, 5.32], [3.2, 2.82, 10.57], [9.83, 9.63, 9.63], [10.65, 7.97, 7.8], [6.24, 7.38, 10.53], [11.22, 5.96, 6.3], [1.86, 5.46, 5.23]], "Mo": [[0.06, 0.31, 9.95], [3.19, 10.62, 5.27], [6.45, 5.42, 3.77], [9.64, 2.5, 4.64], [2.82, 10.8, 2.32], [10.69, 6.98, 1.51], [7.23, 0.91, 11.09], [8.82, 4.94, 5.18], [10.14, 0.17, 3.5], [5.32, 10.38, 3.2], [3.07, 1.74, 1.62], [11.0, 7.31, 10.28], [0.6, 3.09, 5.28], [0.06, 2.8, 2.41], [8.76, 8.35, 0.35], [4.44, 6.54, 1.24], [8.89, 0.12, 6.21], [5.96, 10.49, 5.83], [9.75, 2.49, 11.36], [4.61, 9.59, 9.66], [4.13, 3.96, 8.24], [2.67, 1.79, 6.27], [1.87, 4.93, 10.0], [9.09, 0.86, 9.15], [6.95, 3.06, 4.06], [6.52, 4.5, 6.55], [1.78, 9.15, 9.38], [7.3, 9.94, 10.27], [0.24, 9.46, 11.47], [10.16, 9.4, 2.39], [4.9, 4.86, 10.92], [3.84, 6.89, 9.52], [2.46, 0.01, 10.78], [8.2, 9.44, 7.28], [7.21, 6.19, 1.26], [2.58, 4.4, 1.04], [4.99, 11.1, 0.32], [5.57, 1.79, 6.56], [8.68, 1.68, 2.02], [7.29, 0.61, 4.29], [8.7, 7.08, 3.25], [1.63, 4.09, 7.39], [6.74, 11.45, 8.28], [8.87, 5.4, 10.95], [1.67, 6.72, 8.1], [4.37, 3.87, 5.31], [10.96, 5.04, 3.7], [8.9, 4.36, 2.26], [8.04, 2.4, 6.79], [4.35, 1.37, 4.04], [3.94, 5.88, 3.72], [11.21, 4.76, 0.39], [3.99, 11.06, 7.62], [4.69, 1.28, 9.28], [1.58, 6.12, 2.58], [7.59, 10.59, 1.83], [4.31, 6.06, 6.75], [0.45, 0.26, 1.46], [6.06, 8.3, 7.89], [6.55, 2.89, 9.22], [3.41, 9.02, 0.41], [1.8, 7.01, 11.39]]}}, "density": {"method": "The volume that VASP's r²SCAN gave after the learned potential's quench.", "known_error": "Against 31 measured amorphous metals it was 3% high on average, and its root-mean-square error in a change was 9%.", "g_per_cm3": 8.69}, "resistivity": {"method": "Calculated by the Kubo–Greenwood formula, in r²SCAN without spin, by our plane-wave PAW DFT code, at 500 eV on a shifted 3×3×3 mesh. The formula's delta function is broadened to a half-width of 0.1 eV at 1/e of its height. The conductivity is averaged over the axes. The structure is VASP's relaxed one, with no thermal motion, so the temperature enters only by the Fermi function. Spin–orbit coupling, localisation beyond the cell, and a real sample's impurities, voids and surfaces are left out.", "known_error": "It narrowly missed our bar on 93 measured amorphous metals with under 40% of Mn, Fe and Co. It was about 10% low on average, and the root-mean-square error of the logarithm was 26% (32% among films), against 53% for one constant. By a split made afterwards, the 71 that are based on transition metals give 21% against 28%, with 83% of clearly different pairs in the right order, where our bar is 85%. All ten that measure over 300 µΩ cm came out at 0.4 to 0.7 of that. Only one of the 93 held nitrogen, and none was a boride or phosphide of an early transition metal.", "at_300_k_microohm_cm": 128.0, "at_other_broadenings_microohm_cm": {"0.05 eV": 124.0, "0.2 eV": 137.0, "0.4 eV": 133.0}, "notes_on_the_results": {"cautions": ["Among the checked alloys that were calculated at 100 to 200 µΩ cm, one constant did as well as this method (22%), so a small difference from another such alloy may not be real."]}}, "density_of_states": {"method": "Our sums over the same levels, in r²SCAN without spin, by our plane-wave PAW DFT code, each broadened by exp(−x²/s²) with s = 0.15 eV, and counting both spins.", "known_error": "It wasn't checked against measurements. A measured Sommerfeld coefficient is larger than the bare one, by the electrons' coupling to vibrations and spins.", "at_the_fermi_level_per_ev_and_atom": 0.64}, "run_times": ["r²SCAN ground state and Kubo–Greenwood sums in our DFT code (102 atoms): 281 s on 16 vCPUs (AMD EPYC)."]}